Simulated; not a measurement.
{"formula": "Rb3AuSe2", "space_group": "R-3c", "property": "electric field gradients and quadrupole couplings", "method": {"name": "r²SCAN+rVV10", "program": "dft", "known_error": "These runs use's own PAW data, which differ from the ground state's."}, "notes": ["The gradients are for atoms at rest. Vzz is the tensor's principal value of largest size. A coupling is the size of eQVzz/h, for the isotope's tabulated quadrupole moment Q (Stone, IAEA, INDC(NDS)-0833, 2021).", "Spin–orbit coupling is left out, which can move the gradients at and beside Au. In our tests it moved some heavy elements' by next to nothing, and Bi's in Bi₂Se₃ by over half.", "The remaining notes are on the crystal's structure and ground state.", "The gap in r²SCAN+rVV10 is typically 20 to 30% too narrow, by our tests.", "With spin–orbit coupling a gap in r²SCAN+rVV10 is usually too narrow, so it needn't be nearer the real one than the gap without."], "values": {"sites": {"Rb": {"Vzz_1e21_V_per_m2": 3.13, "asymmetry": 0.56, "isotope": "87Rb", "quadrupole_coupling_size_MHz": 10.1, "highest_NQR_line_MHz": 5.31}, "Au": {"Vzz_1e21_V_per_m2": -53.9, "asymmetry": 0.0, "Vzz_axis": "along c (towards a neighbouring Se)", "isotope": "197Au", "quadrupole_coupling_size_MHz": 713, "highest_NQR_line_MHz": 357}, "Se": {"Vzz_1e21_V_per_m2": 23.2, "asymmetry": 0.0}}}, "structure": {"cell": {"a": 9.268, "c": 18.462}, "sites": [["Rb", "18e", 0.2901, 0, 0.25], ["Au", "6b", 0, 0, 0], ["Se", "12c", 0, 0, 0.1317]], "relaxed_in": "r²SCAN+rVV10", "starting_structure": "a calculated one, made by putting other elements into a structure from the Materials Project or the Crystallography Open Database and relaxing it with the learned potential PET-OMat"}, "ground_state": {"method": "r²SCAN+rVV10", "program": "dft", "energy_above_hull_meV_per_atom": 0, "magnetic_order": "none"}, "notes_on_the_results": {"notes": ["By Löwdin's projections in the DFT code, Au's d orbitals hold 9.73 electrons, and dxy + dx²−y² − (dxz + dyz)/2 − dz² is +0.24, with z along the axis of Vzz. These counts move charge from anions to cations, so they compare only between sites with like neighbours, and to about 0.03 electron. A positive imbalance makes Vzz more positive, but uneven p orbitals, which aren't counted, often outweigh it.", "The gradient at Au is less sure than the known error says. Those of linear gold(I) were 11 to 38% too small, and those of square-planar gold(III) up to 1.9 mm/s off, most of all where the measured one is near zero."]}, "run_times": {"this_property": ["r²SCAN+rVV10 single point with electric field gradients (12 atoms, 80 k-points): 14 s on 4 vCPUs (Intel Xeon).", "r²SCAN+rVV10 single point (12 atoms, 80 k-points): 20 s on 4 vCPUs (AMD EPYC).", "Together these used 2.3 vCPU-minutes."]}}